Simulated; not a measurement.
{"formula": "Mg3Hf2", "space_group": "R-3m", "property": "relaxed structure and formation energy", "method": {"name": "r²SCAN", "program": "dft", "known_error": "On alloys and other crystals with few anions or none in our tests, it missed measured formation enthalpies by 0.05 eV per atom and volumes by 1.5% on average. Its competing phases and elements may have used any of our builds. Put on one zero, their energies agreed within 0.13 meV per atom in nine of ten, but about one magnetic run in fifty ended in another state."}, "notes": ["A learned potential took the relaxation's first steps, and DFT finished it. No distortion of lower symmetry was looked for, except any that an order of spins or orbitals brings, so the crystal may be unstable against one.", "The values with spin–orbit coupling rest on a further run, with no atom moved. All the others leave it out.", "The hull is built from a list of measured and predicted phases of these elements, in the same method. Most of those were relaxed by a learned potential and then loosely by DFT, which in a few left the potential's cell as it was.", "In our tests the cohesive energies of 22 transition metals missed by 0.4 eV per atom on average, and a compound carries its elements' errors in proportion.", "The states at the Fermi level are averaged over about 0.1 eV.", "A label such as Mg1 counts that element's sites, in the structure's order.", "The formation energy is relative to hcp Mg and hcp Hf.", "Our list of phases has no other structure of this formula, so none was compared."], "structure": {"cell": {"a": 3.194, "c": 38.498}, "sites": [["Mg", "3a", 0, 0, 0], ["Mg", "6c", 0, 0, 0.4007], ["Hf", "6c", 0, 0, 0.1976]], "relaxed_in": "r²SCAN", "before_relaxation": {"source": "a calculated one from the Alexandria database", "space_group": "R-3m", "cell": {"a": 3.201, "c": 38.642}, "sites": [["Mg", "3a", 0, 0, 0], ["Mg", "6c", 0, 0, 0.4008], ["Hf", "6c", 0, 0, 0.1976]]}}, "values": {"formation_energy_eV_per_atom": 0.033, "energy_above_hull_meV_per_atom": 39, "cohesive_energy_eV_per_atom": 3.54, "band_gap_eV": 0.0, "states_at_fermi_level_per_eV_per_atom": 0.4, "unenhanced_sommerfeld_coefficient_mJ_per_K2_per_mol_of_atoms": 0.95, "density_g_per_cm3": 6.3, "volume_Å3_per_atom": 22.68, "magnetic_order": "none", "formation_energy_with_spin_orbit_eV_per_atom": 0.032, "band_gap_with_spin_orbit_eV": 0.0, "states_at_fermi_level_with_spin_orbit_per_eV_per_atom": 0.41, "dimensions_of_bonding": 3, "is_polar": false, "nearest_neighbours_Å": {"Hf–Hf": 3.01, "Mg–Mg": 3.18}, "neighbours": {"Mg1": "12 Mg (6 at 3.18 and 6 at 3.19 Å) [cuboctahedron]", "Mg2": "9 Mg (3 at 3.18 and 6 at 3.19 Å) and 3 Hf at 3.21 Å [cuboctahedron]", "Hf": "9 Hf (3 at 3.01 and 6 at 3.19 Å) and 3 Mg at 3.21 Å [cuboctahedron]"}, "lowest_mixture_of_other_formulas": [{"formula": "MgHf", "space_group": "P4/nmm", "share_of_atoms": 0.8, "formation_energy_eV_per_atom": -0.007, "structure_is_from": "Alexandria"}, {"formula": "Mg", "share_of_atoms": 0.2}], "energy_above_that_mixture_meV_per_atom": 39}, "notes_on_the_results": {"notes": ["The relaxed crystal is itself among the listed phases, one from Alexandria.", "No lower state came from starting with parallel or opposed spins."]}, "run_times": {"relaxation_and_ground_state": ["The learned potential PET-MAD, first guess at the structure, which DFT may not use (5 atoms): 10 s on 4 vCPUs (Intel Xeon).", "r²SCAN single point, 11 runs: from 4 s (5 atoms, 400 k-points, light settings) to 17 s (10 atoms, 169 k-points, spin-polarised, light settings) on 4 vCPUs (AMD EPYC), summing to 1.9 min.", "r²SCAN single point, 2 runs (10 atoms, spin-polarised, light settings): 8 s (196 k-points) and 9 s (200 k-points) on 16 vCPUs (AMD EPYC).", "r²SCAN relaxation (5 atoms, 361 k-points, 4 steps): 11 s on 4 vCPUs (AMD EPYC).", "r²SCAN relaxation (5 atoms, 1,024 k-points, 4 steps): 6 s on 16 vCPUs (AMD EPYC).", "r²SCAN single point with band energies (5 atoms, 400 k-points, bands at 196 k-points): 17 s on 4 vCPUs (AMD EPYC).", "r²SCAN single point with density of states (5 atoms, 196 k-points, 1,568-point k-mesh for the density of states): 13 s on 4 vCPUs (AMD EPYC).", "r²SCAN+SOC single point with density of states (5 atoms, 196 k-points, 1,568-point k-mesh for the density of states): 14 s on 16 vCPUs (AMD EPYC).", "Together these used 21 vCPU-minutes."]}}